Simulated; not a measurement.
{"material": "Au on c-BN(110)", "family": "contacts to nitride semiconductors", "design": {"semiconductor": "c-BN", "face": "(110)", "contact": "Au"}, "name": "Au on c-BN(110)", "semiconductor": "c-BN", "semiconductor_face": "(110)", "contact": "Au", "contact_structure": "fcc", "contact_space_group": "Fm-3m", "spin": "none, so any magnetic order is left out", "terminating_element": null, "segregated_element": null, "method": "Periodic cells of alternating semiconductor and contact, each with two interfaces and its own orientation of the contact, which takes the strain. The learned potential PET-MAD chose each cell's endings and arrangement. Our DFT code then relaxed all but the semiconductor's middle in r²SCAN (PAW, 480 eV). A barrier joins r²SCAN's Fermi level to the bulk's HSE06 band edges through the electrostatic potential in that middle, with spin–orbit coupling in the valence edge. It and the interface energy are means of the cell's two interfaces. The interface energy is against the bulk semiconductor and the strained contact, whose strain energy is the learned potential's, at the chemical potentials given, and against the pure element for any added atoms. A relaxation has settled once its forces are under 0.12 eV/Å and the next step promises under 0.03 eV, or once they are under 0.35 eV/Å and two steps have gained under 0.03 eV.", "check_against_measurements": {"summary": "This method failed its comparison with measurements on such contacts. Against published electron barriers of 13 contacts on GaN and AlN, it was 1.16 eV off (root mean square), though studies of n-type and p-type layers differ by more than that among themselves. Within one study, the difference between two contacts was 1.00 eV off, which is worse than the 0.42 eV of predicting none. AlGaN₂, BN, most compounds and interface energies are unchecked. That comparison came before the search was made to favour stoichiometric faces, and a rerun of most of its cases was still worse than predicting none. The calculated gaps of GaN and AlN are 3.15 and 5.61 eV, against a measured 3.43 (Liu et al., MRS Proceedings) and 6.02 (Physical Review B 82, 075208, 2010). So these values are this method's, and aren't known to be a real contact's.", "properties": {}}, "notes": ["every interface is clean and at 0 K; the search lets the outer 3 to 4 Å of each crystal mix, which for a reactive metal can take up most or all of the contact, as that may be only 11 Å thick", "the search is short and can miss the lowest arrangement, and the barriers have no image lowering or band bending", "the k-mesh is shifted to leave out the zone's centre, so states at a band's very edge aren't sampled; a negative barrier means that the Fermi level lies in the band, and its size is rough", "VASP supplied the band edges' small steps from the k-mesh to the true extrema, and the spin–orbit shift"], "electron_barrier_eV": 2.54, "hole_barrier_eV": 3.24, "hse06_band_gap_eV": 5.78, "interface_energy_J_per_m2": 3.76, "values_are": "means over the cells", "cells_without_a_result": 0, "barrier_standard_error_eV": 0.19, "barrier_standard_error_is": "from the 0.27 eV by which such a contact's cells usually scatter", "chemical_potentials_against_the_elements_eV": {"B": -1.32, "N": -1.32, "Au": 0.0}, "cells": [{"contact_face": "(111)", "contact_strains_percent": [1.2, -0.9], "area_angstrom2": 36.9, "formula": "Au30B64N64", "electron_barrier_eV": 2.36, "hole_barrier_eV": 3.42, "interface_energy_J_per_m2": 3.75, "k_mesh": [6, 4, 1], "largest_force_eV_per_angstrom": 0.188, "relaxation_settled": true, "thickest_mixed_layer_angstrom": 0.0, "contact_atoms": 30, "contact_atoms_over_3.6_angstrom_from_the_semiconductors": 20, "structure_from_the_learned_potential": {"lattice_angstrom": [[-5.11, 0.0, 0.0], [-2.555, -7.227, 0.0], [-0.442, 0.078, 36.643]], "species": ["Au", "Au", "Au", "Au", "Au", "Au", "Au", "Au", "Au", "Au", "N", "N", "N", "N", "B", "B", "B", "B", "N", "B", "N", "B", "N", "B", "B", "N", "N", "N", "N", "N", "B", "B", "B", "B", "B", "N", "N", "B", "B", "N", "B", "N", "B", "N", "N", "B", "N", "N", "B", "B", "N", "N", "N", "N", "B", "B", "B", "B", "N", "N", "N", "N", "B", "B", "B", "B", "N", "N", "N", "N", "B", "B", "B", "B", "N", "N", "N", "N", "B", "B", "B", "B", "N", "N", "N", "N", "B", "B", "B", "B", "N", "N", "N", "N", "B", "B", "B", "B", "N", "N", "N", "B", "B", "B", "B", "N", "B", "B", "N", "N", "N", "N", "B", "B", "B", "B", "B", "B", "N", "N", "N", "N", "B", "B", "N", "B", "N", "N", "B", "N", "B", "B", "B", "B", "N", "N", "N", "N", "Au", "Au", "Au", "Au", "Au", "Au", "Au", "Au", "Au", "Au", "Au", "Au", "Au", "Au", "Au", "Au", "Au", "Au", "Au", "Au"], "cartesian_positions_angstrom": [[-4.253, -4.086, -14.738], [-4.258, -1.189, -14.728], [-4.258, -6.982, -14.722], [-6.828, -5.529, -14.706], [-1.722, -2.643, -14.7], [-5.112, -5.53, -12.367], [-5.11, -2.648, -12.364], [-2.559, -1.177, -12.328], [-2.559, -6.975, -12.31], [-2.56, -4.068, -12.298], [-2.554, -4.589, -9.591], [-2.553, -0.978, -9.591], [-5.109, -4.582, -9.579], [-5.107, -0.959, -9.587], [-3.836, -5.25, -9.361], [-6.383, -5.249, -9.36], [-3.835, -1.638, -9.361], [-1.271, -1.636, -9.361], [-3.836, -6.353, -8.34], [-2.555, -3.619, -8.339], [-6.389, -6.352, -8.34], [-5.112, -7.234, -8.342], [-3.834, -2.741, -8.336], [-5.111, -3.62, -8.332], [-2.557, -7.231, -8.334], [-1.277, -2.74, -8.338], [-2.558, -4.518, -7.032], [-5.112, -0.9, -7.028], [-2.557, -0.898, -7.025], [-5.111, -4.524, -7.029], [-3.832, -5.421, -6.997], [-3.835, -1.801, -6.998], [-1.279, -1.802, -6.999], [-6.39, -5.42, -6.995], [-2.561, -3.618, -5.745], [-1.288, -2.713, -5.75], [-3.832, -6.326, -5.745], [-2.556, -7.23, -5.742], [-5.11, -7.224, -5.74], [-3.838, -2.713, -5.75], [-5.117, -3.616, -5.748], [-6.39, -6.328, -5.744], [-1.275, -1.807, -4.465], [-2.554, -0.905, -4.474], [-2.558, -4.518, -4.474], [-3.834, -5.418, -4.462], [-5.108, -0.906, -4.472], [-5.112, -4.518, -4.475], [-3.829, -1.807, -4.463], [-6.39, -5.417, -4.463], [-6.387, -6.323, -3.194], [-3.832, -6.323, -3.194], [-3.832, -2.71, -3.194], [-1.278, -2.71, -3.194], [-5.11, -3.613, -3.194], [-2.555, -3.613, -3.194], [-2.555, 0.0, -3.194], [0.0, 0.0, -3.194], [-5.11, -4.517, -1.916], [-2.555, -4.517, -1.916], [-2.555, -0.903, -1.916], [-5.11, -0.903, -1.916], [-3.832, -1.807, -1.916], [-1.278, -1.807, -1.916], [-3.832, -5.42, -1.916], [-6.387, -5.42, -1.916], [-3.832, -2.71, -0.639], [-1.278, -2.71, -0.639], [-3.832, -6.323, -0.639], [-6.387, -6.323, -0.639], [-2.555, 0.0, -0.639], [0.0, 0.0, -0.639], [-2.555, -3.613, -0.639], [-5.11, -3.613, -0.639], [-2.555, -0.903, 0.639], [-5.11, -0.903, 0.639], [-2.555, -4.517, 0.639], [-5.11, -4.517, 0.639], [-3.832, -5.42, 0.639], [-6.387, -5.42, 0.639], [-1.278, -1.807, 0.639], [-3.832, -1.807, 0.639], [-3.832, -6.323, 1.916], [-6.387, -6.323, 1.916], [-1.278, -2.71, 1.916], [-3.832, -2.71, 1.916], [-2.555, -3.613, 1.916], [-5.11, -3.613, 1.916], [0.0, 0.0, 1.916], [-2.555, 0.0, 1.916], [-2.555, -4.517, 3.194], [-5.11, -4.517, 3.194], [-5.11, -0.903, 3.194], [-2.555, -0.903, 3.194], [-1.278, -1.807, 3.194], [-3.832, -1.807, 3.194], [-6.387, -5.42, 3.194], [-3.832, -5.42, 3.194], [-6.387, -6.326, 4.473], [-1.275, -2.711, 4.475], [-3.835, -2.716, 4.47], [-5.108, -7.226, 4.466], [-5.11, -3.617, 4.464], [-2.552, -3.613, 4.466], [-2.551, -7.229, 4.465], [-3.829, -6.33, 4.469], [-1.273, -1.808, 5.744], [-6.388, -5.426, 5.746], [-2.553, -0.91, 5.747], [-5.112, -4.526, 5.745], [-2.554, -4.521, 5.751], [-5.104, -0.909, 5.748], [-3.827, -1.811, 5.739], [-3.831, -5.426, 5.739], [-2.561, -7.225, 6.996], [-2.556, -3.61, 6.999], [-5.11, -3.614, 6.992], [-5.117, -7.227, 6.995], [-1.277, -2.715, 7.021], [-6.394, -6.327, 7.028], [-3.836, -2.711, 7.024], [-3.842, -6.329, 7.023], [-1.279, -1.82, 8.329], [-3.834, -1.809, 8.334], [-2.552, -4.548, 8.336], [-3.83, -5.425, 8.329], [-5.118, -0.938, 8.331], [-2.551, -0.938, 8.333], [-6.386, -5.426, 8.338], [-5.11, -4.548, 8.332], [-5.104, -7.065, 9.356], [-2.557, -3.443, 9.355], [-2.554, -7.065, 9.356], [-5.114, -3.444, 9.353], [-1.281, -2.777, 9.574], [-3.829, -6.39, 9.578], [-6.384, -6.403, 9.574], [-3.836, -2.774, 9.587], [-3.854, -5.449, 12.296], [-3.853, -2.548, 12.302], [-1.295, -1.125, 12.328], [-6.408, -6.891, 12.337], [-6.405, -4.015, 12.369], [-3.017, -4.01, 14.695], [-3.008, -1.124, 14.698], [-3.003, -6.896, 14.711], [-5.549, -5.461, 14.724], [-5.549, -2.561, 14.726], [-2.148, -2.565, 17.097], [-4.701, -1.116, 17.111], [-4.701, -6.906, 17.104], [-2.148, -5.45, 17.102], [-4.701, -4.012, 17.113], [-6.4, -4.005, 19.523], [-3.838, -2.561, 19.508], [-1.288, -1.121, 19.522], [-6.396, -6.892, 19.514], [-3.84, -5.457, 19.513]]}, "structure_relaxed_in_r2scan": {"lattice_angstrom": [[-5.11, 0.0, 0.0], [-2.555, -7.227, 0.0], [-0.441, 0.073, 36.93]], "species": ["Au", "Au", "Au", "Au", "Au", "Au", "Au", "Au", "Au", "Au", "N", "N", "N", "N", "B", "B", "B", "B", "N", "B", "N", "B", "N", "B", "B", "N", "N", "N", "N", "N", "B", "B", "B", "B", "B", "N", "N", "B", "B", "N", "B", "N", "B", "N", "N", "B", "N", "N", "B", "B", "N", "N", "N", "N", "B", "B", "B", "B", "N", "N", "N", "N", "B", "B", "B", "B", "N", "N", "N", "N", "B", "B", "B", "B", "N", "N", "N", "N", "B", "B", "B", "B", "N", "N", "N", "N", "B", "B", "B", "B", "N", "N", "N", "N", "B", "B", "B", "B", "N", "N", "N", "B", "B", "B", "B", "N", "B", "B", "N", "N", "N", "N", "B", "B", "B", "B", "B", "B", "N", "N", "N", "N", "B", "B", "N", "B", "N", "N", "B", "N", "B", "B", "B", "B", "N", "N", "N", "N", "Au", "Au", "Au", "Au", "Au", "Au", "Au", "Au", "Au", "Au", "Au", "Au", "Au", "Au", "Au", "Au", "Au", "Au", "Au", "Au"], "cartesian_positions_angstrom": [[-4.234, -4.065, -14.946], [-4.237, -1.17, -14.945], [-4.231, -6.957, -14.945], [-6.796, -5.504, -14.937], [-1.682, -2.618, -14.936], [-5.098, -5.551, -12.566], [-5.096, -2.649, -12.556], [-2.544, -1.201, -12.558], [-2.542, -6.967, -12.542], [-2.542, -4.075, -12.539], [-2.555, -4.564, -9.57], [-2.555, -0.955, -9.565], [-5.111, -4.566, -9.56], [-5.11, -0.949, -9.562], [-3.834, -5.236, -9.374], [-6.387, -5.237, -9.374], [-3.834, -1.622, -9.37], [-1.276, -1.621, -9.371], [-3.834, -6.336, -8.332], [-2.556, -3.6, -8.355], [-6.389, -6.336, -8.331], [-5.112, -7.212, -8.356], [-3.833, -2.724, -8.33], [-5.111, -3.599, -8.355], [-2.556, -7.211, -8.355], [-1.279, -2.723, -8.331], [-2.556, -4.514, -7.023], [-5.111, -0.898, -7.023], [-2.555, -0.898, -7.021], [-5.111, -4.513, -7.021], [-3.834, -5.411, -7.013], [-3.833, -1.797, -7.012], [-1.278, -1.797, -7.012], [-6.388, -5.412, -7.012], [-2.556, -3.618, -5.751], [-1.279, -2.71, -5.75], [-3.832, -6.323, -5.75], [-2.555, -7.23, -5.752], [-5.11, -7.227, -5.751], [-3.832, -2.711, -5.749], [-5.111, -3.615, -5.753], [-6.388, -6.324, -5.749], [-1.279, -1.807, -4.471], [-2.556, -0.903, -4.469], [-2.555, -4.518, -4.467], [-3.833, -5.421, -4.471], [-5.111, -0.904, -4.468], [-5.11, -4.515, -4.469], [-3.833, -1.807, -4.471], [-6.387, -5.421, -4.471], [-6.387, -6.323, -3.194], [-3.832, -6.323, -3.194], [-3.832, -2.71, -3.194], [-1.278, -2.71, -3.194], [-5.11, -3.613, -3.194], [-2.555, -3.613, -3.194], [-2.555, 0.0, -3.194], [0.0, 0.0, -3.194], [-5.11, -4.517, -1.916], [-2.555, -4.517, -1.916], [-2.555, -0.903, -1.916], [-5.11, -0.903, -1.916], [-3.832, -1.807, -1.916], [-1.278, -1.807, -1.916], [-3.832, -5.42, -1.916], [-6.387, -5.42, -1.916], [-3.832, -2.71, -0.639], [-1.278, -2.71, -0.639], [-3.832, -6.323, -0.639], [-6.387, -6.323, -0.639], [-2.555, 0.0, -0.639], [0.0, 0.0, -0.639], [-2.555, -3.613, -0.639], [-5.11, -3.613, -0.639], [-2.555, -0.903, 0.639], [-5.11, -0.903, 0.639], [-2.555, -4.517, 0.639], [-5.11, -4.517, 0.639], [-3.832, -5.42, 0.639], [-6.387, -5.42, 0.639], [-1.278, -1.807, 0.639], [-3.832, -1.807, 0.639], [-3.832, -6.323, 1.916], [-6.387, -6.323, 1.916], [-1.278, -2.71, 1.916], [-3.832, -2.71, 1.916], [-2.555, -3.613, 1.916], [-5.11, -3.613, 1.916], [0.0, 0.0, 1.916], [-2.555, 0.0, 1.916], [-2.555, -4.517, 3.194], [-5.11, -4.517, 3.194], [-5.11, -0.903, 3.194], [-2.555, -0.903, 3.194], [-1.278, -1.807, 3.194], [-3.832, -1.807, 3.194], [-6.387, -5.42, 3.194], [-3.832, -5.42, 3.194], [-6.386, -6.322, 4.469], [-1.279, -2.708, 4.469], [-3.832, -2.709, 4.468], [-5.11, -7.227, 4.47], [-5.111, -3.612, 4.47], [-2.555, -3.613, 4.47], [-2.554, -7.224, 4.469], [-3.833, -6.322, 4.468], [-1.277, -1.804, 5.751], [-6.388, -5.419, 5.752], [-2.556, -0.9, 5.751], [-5.111, -4.513, 5.75], [-2.556, -4.513, 5.75], [-5.108, -0.899, 5.748], [-3.833, -1.806, 5.75], [-3.833, -5.42, 5.751], [-2.555, -7.218, 7.014], [-2.555, -3.604, 7.014], [-5.11, -3.602, 7.015], [-5.111, -7.217, 7.015], [-1.279, -2.704, 7.017], [-6.389, -6.319, 7.019], [-3.831, -2.705, 7.02], [-3.832, -6.319, 7.019], [-1.278, -1.796, 8.354], [-3.834, -1.796, 8.356], [-2.556, -4.534, 8.33], [-3.834, -5.41, 8.354], [-5.111, -0.92, 8.331], [-2.556, -0.921, 8.329], [-6.388, -5.41, 8.355], [-5.111, -4.533, 8.33], [-5.11, -7.048, 9.371], [-2.555, -3.435, 9.372], [-2.556, -7.048, 9.373], [-5.113, -3.434, 9.371], [-1.279, -2.763, 9.557], [-3.833, -6.375, 9.564], [-6.388, -6.38, 9.56], [-3.834, -2.765, 9.567], [-3.846, -5.45, 12.502], [-3.847, -2.567, 12.511], [-1.293, -1.127, 12.519], [-6.402, -6.924, 12.532], [-6.403, -4.039, 12.532], [-2.996, -3.999, 14.9], [-2.991, -1.112, 14.906], [-2.994, -6.888, 14.905], [-5.542, -5.448, 14.91], [-5.544, -2.556, 14.907], [-2.123, -2.563, 17.252], [-4.682, -1.114, 17.258], [-4.68, -6.899, 17.258], [-2.125, -5.45, 17.252], [-4.681, -4.006, 17.261], [-6.362, -3.988, 19.628], [-3.804, -2.54, 19.622], [-1.251, -1.102, 19.627], [-6.361, -6.874, 19.625], [-3.805, -5.436, 19.623]]}}, {"contact_face": "(110)", "contact_strains_percent": [1.2, 1.2], "area_angstrom2": 36.9, "formula": "Au27B64N64", "electron_barrier_eV": 2.71, "hole_barrier_eV": 3.07, "interface_energy_J_per_m2": 3.78, "k_mesh": [6, 4, 1], "largest_force_eV_per_angstrom": 0.211, "relaxation_settled": true, "thickest_mixed_layer_angstrom": 0.0, "contact_atoms": 27, "contact_atoms_over_3.6_angstrom_from_the_semiconductors": 21, "structure_from_the_learned_potential": {"lattice_angstrom": [[5.11, 0.0, 0.0], [0.0, 7.227, 0.0], [-0.426, -2.999, 35.1]], "species": ["Au", "Au", "Au", "Au", "Au", "Au", "Au", "Au", "Au", "N", "N", "N", "N", "B", "B", "B", "B", "N", "N", "B", "B", "B", "N", "N", "B", "N", "N", "N", "N", "B", "B", "B", "B", "B", "N", "B", "N", "B", "B", "N", "N", "B", "B", "B", "N", "N", "N", "B", "N", "N", "N", "N", "N", "B", "B", "B", "B", "N", "N", "N", "N", "B", "B", "B", "B", "N", "N", "N", "N", "B", "B", "B", "B", "N", "N", "N", "N", "B", "B", "B", "B", "N", "N", "N", "N", "B", "B", "B", "B", "N", "N", "N", "N", "B", "B", "B", "B", "B", "B", "B", "N", "N", "N", "N", "B", "N", "N", "N", "B", "B", "B", "B", "N", "B", "B", "B", "N", "B", "N", "N", "N", "B", "N", "N", "B", "B", "B", "N", "N", "B", "B", "B", "B", "N", "N", "N", "N", "Au", "Au", "Au", "Au", "Au", "Au", "Au", "Au", "Au", "Au", "Au", "Au", "Au", "Au", "Au", "Au", "Au", "Au"], "cartesian_positions_angstrom": [[1.261, 4.918, -14.707], [2.943, 2.507, -14.626], [4.684, 0.108, -14.601], [3.838, 4.944, -13.173], [0.354, 2.492, -13.147], [2.176, 0.11, -13.125], [2.908, 2.585, -11.869], [1.282, 4.913, -11.895], [4.775, 0.101, -11.764], [5.099, 6.281, -9.584], [2.56, 6.268, -9.56], [2.574, 2.606, -9.558], [5.126, 2.628, -9.548], [1.287, 5.556, -9.455], [3.822, 5.6, -9.34], [1.277, 1.954, -9.334], [3.864, 1.94, -9.349], [1.274, 4.492, -8.349], [3.837, 4.486, -8.335], [2.553, 3.619, -8.326], [5.118, 3.606, -8.324], [2.56, -0.013, -8.315], [1.283, 0.862, -8.319], [3.84, 0.87, -8.31], [5.116, -0.004, -8.304], [2.556, 2.713, -7.026], [2.558, 6.318, -7.019], [5.114, 6.316, -7.026], [5.112, 2.717, -7.015], [1.283, 5.417, -7.009], [3.837, 1.813, -6.984], [3.836, 5.422, -6.988], [1.278, 1.813, -6.985], [5.111, 3.615, -5.734], [1.279, 4.51, -5.75], [2.552, -0.002, -5.738], [3.833, 0.894, -5.744], [5.114, -0.002, -5.74], [2.561, 3.617, -5.741], [1.277, 0.9, -5.74], [3.836, 4.513, -5.745], [3.837, 1.806, -4.463], [1.281, 5.42, -4.465], [1.283, 1.808, -4.459], [2.558, 2.709, -4.476], [5.112, 6.321, -4.474], [2.558, 6.321, -4.472], [3.835, 5.42, -4.462], [5.115, 2.707, -4.472], [3.832, 4.517, -3.194], [3.832, 0.903, -3.194], [1.278, 4.517, -3.194], [1.278, 0.903, -3.194], [0.0, 0.0, -3.194], [0.0, 3.613, -3.194], [2.555, 0.0, -3.194], [2.555, 3.613, -3.194], [0.0, 6.323, -1.916], [0.0, 2.71, -1.916], [2.555, 6.323, -1.916], [2.555, 2.71, -1.916], [1.278, 1.807, -1.916], [1.278, 5.42, -1.916], [3.832, 1.807, -1.916], [3.832, 5.42, -1.916], [1.278, 0.903, -0.639], [1.278, 4.517, -0.639], [3.832, 0.903, -0.639], [3.832, 4.517, -0.639], [2.555, 3.613, -0.639], [2.555, 7.227, -0.639], [5.11, 3.613, -0.639], [5.11, 7.227, -0.639], [2.555, 2.71, 0.639], [2.555, 6.323, 0.639], [0.0, 2.71, 0.639], [0.0, 6.323, 0.639], [3.832, 5.42, 0.639], [3.832, 1.807, 0.639], [1.278, 5.42, 0.639], [1.278, 1.807, 0.639], [3.832, 4.517, 1.916], [3.832, 0.903, 1.916], [1.278, 4.517, 1.916], [1.278, 0.903, 1.916], [0.0, 0.0, 1.916], [0.0, 3.613, 1.916], [2.555, 0.0, 1.916], [2.555, 3.613, 1.916], [0.0, 6.323, 3.194], [0.0, 2.71, 3.194], [2.555, 6.323, 3.194], [2.555, 2.71, 3.194], [1.278, 1.807, 3.194], [1.278, 5.42, 3.194], [3.832, 1.807, 3.194], [3.832, 5.42, 3.194], [2.552, 3.615, 4.462], [5.117, 3.617, 4.459], [0.001, 0.003, 4.46], [1.282, 0.894, 4.47], [1.279, 4.516, 4.466], [3.834, 0.899, 4.466], [3.832, 4.51, 4.474], [2.562, -0.001, 4.464], [2.556, 2.705, 5.744], [5.105, 6.317, 5.74], [5.107, 2.705, 5.736], [1.279, 1.804, 5.733], [3.825, 5.42, 5.741], [1.272, 5.415, 5.732], [3.832, 1.801, 5.732], [2.545, 6.316, 5.746], [2.556, 3.616, 6.989], [5.109, 0.001, 6.987], [0.003, 3.614, 6.984], [1.278, 0.896, 7.019], [2.556, -0.005, 7.006], [1.279, 4.517, 7.012], [3.834, 4.516, 7.027], [3.83, 0.895, 7.011], [1.279, 1.798, 8.304], [0.006, 2.674, 8.31], [2.554, 2.667, 8.324], [3.832, 1.793, 8.311], [1.28, 5.417, 8.321], [3.83, 5.424, 8.331], [-0.002, 6.295, 8.336], [2.551, 6.299, 8.346], [2.545, 3.763, 9.338], [0.02, 3.747, 9.346], [5.093, 0.182, 9.34], [2.559, 0.135, 9.454], [1.281, 4.438, 9.546], [3.842, 4.417, 9.566], [3.831, 0.85, 9.556], [1.261, 0.86, 9.584], [0.926, 1.925, 11.768], [4.185, 4.407, 11.877], [2.551, 6.737, 11.89], [3.445, 1.936, 13.125], [1.632, 4.318, 13.151], [-0.002, 6.766, 13.173], [0.848, 1.933, 14.598], [4.219, 4.33, 14.64], [2.533, 6.742, 14.704], [5.088, 6.743, 16.105], [1.68, 4.332, 16.109], [3.388, 1.927, 16.088], [2.534, 6.742, 17.587], [4.238, 4.333, 17.554], [0.832, 1.925, 17.51], [5.085, 6.732, 19.0], [1.684, 4.33, 19.012], [3.389, 1.932, 18.991]]}, "structure_relaxed_in_r2scan": {"lattice_angstrom": [[5.11, 0.0, 0.0], [0.0, 7.227, 0.0], [-0.325, -3.302, 34.881]], "species": ["Au", "Au", "Au", "Au", "Au", "Au", "Au", "Au", "Au", "N", "N", "N", "N", "B", "B", "B", "B", "N", "N", "B", "B", "B", "N", "N", "B", "N", "N", "N", "N", "B", "B", "B", "B", "B", "N", "B", "N", "B", "B", "N", "N", "B", "B", "B", "N", "N", "N", "B", "N", "N", "N", "N", "N", "B", "B", "B", "B", "N", "N", "N", "N", "B", "B", "B", "B", "N", "N", "N", "N", "B", "B", "B", "B", "N", "N", "N", "N", "B", "B", "B", "B", "N", "N", "N", "N", "B", "B", "B", "B", "N", "N", "N", "N", "B", "B", "B", "B", "B", "B", "B", "N", "N", "N", "N", "B", "N", "N", "N", "B", "B", "B", "B", "N", "B", "B", "B", "N", "B", "N", "N", "N", "B", "N", "N", "B", "B", "B", "N", "N", "B", "B", "B", "B", "N", "N", "N", "N", "Au", "Au", "Au", "Au", "Au", "Au", "Au", "Au", "Au", "Au", "Au", "Au", "Au", "Au", "Au", "Au", "Au", "Au"], "cartesian_positions_angstrom": [[1.226, 4.938, -14.605], [2.896, 2.537, -14.601], [4.668, 0.114, -14.521], [3.825, 4.938, -13.094], [0.333, 2.488, -13.115], [2.168, 0.056, -13.065], [2.904, 2.519, -11.871], [1.256, 4.832, -11.747], [4.764, 0.14, -11.705], [5.088, 6.312, -9.578], [2.561, 6.298, -9.557], [2.566, 2.622, -9.541], [5.12, 2.648, -9.53], [1.286, 5.533, -9.569], [3.816, 5.627, -9.364], [1.271, 1.966, -9.336], [3.857, 1.942, -9.362], [1.278, 4.511, -8.353], [3.831, 4.509, -8.345], [2.55, 3.637, -8.347], [5.12, 3.633, -8.347], [2.558, -0.004, -8.338], [1.282, 0.877, -8.31], [3.838, 0.883, -8.301], [5.112, 0.007, -8.327], [2.554, 2.714, -7.019], [2.558, 6.319, -7.018], [5.115, 6.32, -7.03], [5.109, 2.718, -7.01], [1.283, 5.418, -7.038], [3.835, 1.814, -6.998], [3.836, 5.425, -7.012], [1.274, 1.816, -6.999], [5.112, 3.615, -5.745], [1.279, 4.517, -5.754], [2.556, -0.007, -5.747], [3.836, 0.897, -5.739], [5.114, -0.008, -5.75], [2.554, 3.616, -5.748], [1.279, 0.9, -5.744], [3.833, 4.518, -5.75], [3.831, 1.809, -4.466], [1.279, 5.42, -4.472], [1.278, 1.808, -4.466], [2.554, 2.711, -4.469], [5.11, 6.322, -4.468], [2.558, 6.322, -4.467], [3.834, 5.419, -4.469], [5.11, 2.71, -4.466], [3.832, 4.517, -3.194], [3.832, 0.903, -3.194], [1.278, 4.517, -3.194], [1.278, 0.903, -3.194], [0.0, 0.0, -3.194], [0.0, 3.613, -3.194], [2.555, 0.0, -3.194], [2.555, 3.613, -3.194], [0.0, 6.323, -1.916], [0.0, 2.71, -1.916], [2.555, 6.323, -1.916], [2.555, 2.71, -1.916], [1.278, 1.807, -1.916], [1.278, 5.42, -1.916], [3.832, 1.807, -1.916], [3.832, 5.42, -1.916], [1.278, 0.903, -0.639], [1.278, 4.517, -0.639], [3.832, 0.903, -0.639], [3.832, 4.517, -0.639], [2.555, 3.613, -0.639], [2.555, 7.227, -0.639], [5.11, 3.613, -0.639], [5.11, 7.227, -0.639], [2.555, 2.71, 0.639], [2.555, 6.323, 0.639], [0.0, 2.71, 0.639], [0.0, 6.323, 0.639], [3.832, 5.42, 0.639], [3.832, 1.807, 0.639], [1.278, 5.42, 0.639], [1.278, 1.807, 0.639], [3.832, 4.517, 1.916], [3.832, 0.903, 1.916], [1.278, 4.517, 1.916], [1.278, 0.903, 1.916], [0.0, 0.0, 1.916], [0.0, 3.613, 1.916], [2.555, 0.0, 1.916], [2.555, 3.613, 1.916], [0.0, 6.323, 3.194], [0.0, 2.71, 3.194], [2.555, 6.323, 3.194], [2.555, 2.71, 3.194], [1.278, 1.807, 3.194], [1.278, 5.42, 3.194], [3.832, 1.807, 3.194], [3.832, 5.42, 3.194], [2.555, 3.613, 4.468], [5.109, 3.616, 4.467], [-0.0, 0.0, 4.469], [1.276, 0.904, 4.468], [1.279, 4.516, 4.466], [3.833, 0.904, 4.467], [3.83, 4.518, 4.467], [2.555, 0.001, 4.473], [2.556, 2.705, 5.744], [5.108, 6.32, 5.747], [5.111, 2.705, 5.741], [1.279, 1.8, 5.75], [3.829, 5.42, 5.749], [1.277, 5.418, 5.747], [3.833, 1.799, 5.75], [2.554, 6.32, 5.75], [2.553, 3.62, 7.0], [5.107, 0.0, 7.01], [-0.001, 3.618, 7.003], [1.277, 0.895, 7.022], [2.556, -0.006, 7.038], [1.276, 4.518, 7.011], [3.831, 4.521, 7.022], [3.831, 0.897, 7.019], [1.28, 1.803, 8.324], [0.007, 2.684, 8.303], [2.556, 2.68, 8.309], [3.834, 1.8, 8.341], [1.286, 5.43, 8.35], [3.824, 5.443, 8.35], [-0.0, 6.307, 8.341], [2.55, 6.312, 8.349], [2.548, 3.764, 9.339], [0.022, 3.744, 9.364], [5.089, 0.201, 9.358], [2.563, 0.107, 9.575], [1.287, 4.445, 9.54], [3.842, 4.424, 9.548], [3.838, 0.874, 9.555], [1.25, 0.884, 9.57], [0.953, 1.835, 11.712], [4.176, 4.16, 11.889], [2.533, 6.534, 11.709], [3.467, 1.695, 13.066], [1.628, 4.158, 13.126], [0.009, 6.574, 13.08], [0.884, 1.722, 14.51], [4.217, 4.123, 14.624], [2.557, 6.521, 14.577], [5.128, 6.534, 15.98], [1.706, 4.129, 16.031], [3.416, 1.695, 15.989], [2.596, 6.523, 17.466], [4.286, 4.11, 17.469], [0.872, 1.7, 17.375], [5.147, 6.499, 18.858], [1.742, 4.068, 18.899], [3.445, 1.691, 18.876]]}}], "notes_on_the_results": {"known_limit": "This design's search didn't favour stoichiometric faces."}, "run_times": ["structure search with the learned potential PET-MAD, 2 runs (155 to 158 atoms): 484 to 888 s each on 16 vCPUs (AMD EPYC, Intel Xeon).", "r²SCAN relaxation in our DFT code, 2 runs (155 to 158 atoms): 207 to 432 s each on 16 vCPUs (AMD EPYC).", "r²SCAN single point in our DFT code (158 atoms): 473 s on 16 vCPUs (AMD EPYC).", "r²SCAN single point in our DFT code (155 atoms): 103 s on 16 vCPUs (AMD EPYC)."]}